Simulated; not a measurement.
{"formula": "RbLiPaS3", "space_group": "Cmcm", "property": "relaxed structure and formation energy", "method": {"name": "r²SCAN+rVV10", "program": "dft", "known_error": "On compounds of Pa to Cm in our tests, with or without rVV10, it missed over 50 measured formation enthalpies by 0.07 to 0.08 eV per atom and 147 volumes by 2.2% on average. Its competing phases and elements may have used any of our builds. Put on one zero, their energies agreed within 0.13 meV per atom in nine of ten, but about one magnetic run in fifty ended in another state."}, "notes": ["A learned potential took the relaxation's first steps, and DFT finished it. No distortion of lower symmetry was looked for, except any that an order of spins or orbitals brings, so the crystal may be unstable against one.", "The values with spin–orbit coupling rest on a further run, with no atom moved and the spins started along c. All the others leave it out. With Pa to Cm we haven't tested the coupling's effect on the formation energy against measurement, and it can differ much between functionals and between programs.", "The hull is built from a list of measured and predicted phases of these elements, in the same method. Most of those were relaxed by a learned potential and then loosely by DFT, which in a few left the potential's cell as it was.", "In our tests the cohesive energies of Th to Cm missed by up to 1 eV per atom.", "A label such as S1 counts that element's sites, in the structure's order.", "The formation energy is relative to bcc Rb, bcc Li, tetragonal Pa and orthorhombic S₈.", "Our list of phases has no other structure of this formula, so none was compared.", "Few compounds of Pa have been made, so a missing competing phase is likelier than usual.", "A partly filled 5f shell has several states in r²SCAN, and a calculation can end in one that is up to 0.1 eV per atom above the lowest, with another gap and another ranking of the magnetic orders.", "The moments on protactinium are the spins alone, without the orbital moment, which opposes the spin and is usually as large or larger. The real moments on protactinium, and their order, may be quite different, or they may vanish.", "Protactinium has no stable isotope, so this crystal is radioactive.", "Its gap is called direct or indirect in the zone of the magnetic cell, which is twice as large as the crystal's primitive cell and folds its bands. r²SCAN puts the filled 5f levels of protactinium too high and the empty ones too low, so the real gap may be much wider than r²SCAN's.", "With spin–orbit coupling a gap in r²SCAN+rVV10 is usually too narrow, so it needn't be nearer the real one than the gap without.", "r²SCAN+rVV10 can choose the wrong magnetic order, or give one to a crystal that really has none."], "structure": {"cell": {"a": 4.128, "b": 14.064, "c": 10.629}, "sites": [["Rb", "4c", 0, 0.2607, 0.25], ["Li", "4c", 0, 0.5392, 0.25], ["Pa", "4a", 0, 0, 0], ["S", "4c", 0, 0.9486, 0.25], ["S", "8f", 0, 0.3778, 0.5534]], "relaxed_in": "r²SCAN+rVV10", "before_relaxation": {"source": "a calculated one from the Open Quantum Materials Database", "space_group": "Cmcm", "cell": {"a": 4.101, "b": 14.311, "c": 10.61}, "sites": [["Rb", "4c", 0, 0.2626, 0.25], ["Li", "4c", 0, 0.5397, 0.25], ["Pa", "4a", 0, 0, 0], ["S", "4c", 0, 0.9493, 0.25], ["S", "8f", 0, 0.3798, 0.5524]]}}, "values": {"formation_energy_eV_per_atom": -1.779, "energy_above_hull_meV_per_atom": 0, "cohesive_energy_eV_per_atom": 4.87, "band_gap_eV": 0.81, "gap_is_direct": false, "least_direct_gap_eV": 0.83, "density_g_per_cm3": 4.52, "volume_Å3_per_atom": 25.71, "magnetic_order": "antiferromagnetic", "kind_of_order_is_decided_in_this_method": true, "net_moment_μB_per_formula_unit": 0.0, "formation_energy_with_spin_orbit_eV_per_atom": -1.777, "band_gap_with_spin_orbit_eV": 0.67, "dimensions_of_bonding": 3, "is_polar": false, "nearest_neighbours_Å": {"Li–S": 2.39, "Pa–S": 2.75, "Rb–S": 3.35}, "neighbours": {"Rb": "8 S (2 at 3.35, 4 at 3.52 and 2 at 3.62 Å)", "Li": "4 S (2 at 2.39 and 2 at 2.43 Å) [LiS₄ tetrahedron, angles 105 to 122°]", "Pa": "6 S at 2.75 Å [PaS₆ octahedron, angles 82 to 98°]", "S1": "2 Li at 2.43 Å (117° apart), 2 Pa at 2.75 Å and 2 Rb at 3.35 Å", "S2": "1 Li at 2.39 Å, 2 Pa at 2.75 Å and 3 Rb (2 at 3.52 and 1 at 3.62 Å)"}, "shortest_distances_of_other_pairs_Å": {"Li–Pa": 3.41, "Rb–Li": 3.74}, "lowest_mixture_of_other_formulas": [{"formula": "Rb2Li2PaS4", "space_group": "C2/m", "share_of_atoms": 0.5, "formation_energy_eV_per_atom": -1.704, "structure_is_from": "Alexandria"}, {"formula": "RbLiPa2S5", "space_group": "I4/mcm", "share_of_atoms": 0.5, "formation_energy_eV_per_atom": -1.845, "structure_is_from": "Alexandria"}], "energy_above_that_mixture_meV_per_atom": -5}, "notes_on_the_results": {"notes": ["Through its 4 S, Li shares edges with 4 Pa, and corners with 2 Li (Li–S–Li 117°). Through its 6 S, Pa shares edges with 4 Li and 2 Pa, and corners with 2 Pa (Pa–S–Pa 150°). That count leaves out Rb.", "The relaxed crystal is itself among the listed phases, one from OQMD."]}, "run_times": {"relaxation_and_ground_state": ["The learned potential PET-MAD, first guess at the structure, which DFT may not use (12 atoms): 11 s on 4 vCPUs (Intel Xeon).", "r²SCAN+rVV10 single point, 4 runs (12 atoms, 48 k-points): from 11 s (light settings) to 22 s (spin-polarised, light settings) on 4 vCPUs, summing to 68 s.", "r²SCAN+rVV10 single point, 10 runs (spin-polarised): from 9 s (12 atoms, 48 k-points, light settings) to 23 s (24 atoms, 72 k-points) on 16 vCPUs, summing to 2.6 min.", "r²SCAN+rVV10 relaxation (12 atoms, 144 k-points, spin-polarised, 6 steps): 24 s on 16 vCPUs (AMD EPYC).", "r²SCAN+rVV10 single point (12 atoms, 144 k-points, spin-polarised): 24 s on 16 vCPUs (AMD EPYC).", "r²SCAN+rVV10 single point with band energies, 3 runs (24 atoms, spin-polarised): from 20 s (20 k-points, bands at 16 k-points) to 72 s (72 k-points, bands at 30 k-points) on 16 vCPUs, summing to 2.1 min.", "r²SCAN+rVV10+SOC single point with band energies, 2 runs (24 atoms, 20 k-points): 70 s (with a search for the band edges over many further k-points) and 95 s (bands at 16 k-points) on 16 vCPUs (Intel Xeon).", "Together these used 2.3 vCPU-hours."]}}